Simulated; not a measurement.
{"formula": "Ti2Ir3Zn", "space_group": "P4/mmm", "property": "relaxed structure and formation energy", "method": {"name": "r²SCAN", "program": "our DFT code", "known_error": "On alloys and other crystals with few anions or none in our tests, it missed measured formation enthalpies by 0.05 eV per atom and volumes by 1.5% on average. Its competing phases and elements may have used any of our builds. Put on one zero, their energies agreed within 0.13 meV per atom in nine of ten, but about one magnetic run in fifty ended in another state."}, "notes": ["DFT took every step of the relaxation. No distortion of lower symmetry was looked for, except any that an order of spins or orbitals brings, so the crystal may be unstable against one.", "The values with spin–orbit coupling rest on a further run, with no atom moved. All the others leave it out. In our tests on six compounds, our DFT code and VASP differed by 0.01 eV per atom on average in the coupling's effect on the formation energy.", "The hull is built from a list of measured and predicted phases of these elements, in the same method. Most of those were relaxed by a learned potential and then loosely by DFT, which in a few left the potential's cell as it was.", "In our tests the cohesive energies of 22 transition metals missed by 0.4 eV per atom on average, and a compound carries its elements' errors in proportion.", "The states at the Fermi level are averaged over about 0.1 eV.", "A label such as Ir1 counts that element's sites, in the structure's order.", "The formation energy is relative to ω-Ti (lower in r²SCAN than its usual form), fcc Ir and hcp Zn.", "Our list of phases has no other structure of this formula, so none was compared."], "caution": "Some of these results are doubtful; see the notes after them.", "structure": {"cell": {"a": 2.974, "c": 9.824}, "sites": [["Ti", "2g", 0, 0, 0.1758], ["Ir", "1c", 0.5, 0.5, 0], ["Ir", "2h", 0.5, 0.5, 0.3336], ["Zn", "1b", 0, 0, 0.5]], "relaxed_in": "r²SCAN", "before_relaxation": {"source": "a calculated one from the Alexandria database", "space_group": "P4/mmm", "cell": {"a": 2.977, "c": 10.017}, "sites": [["Ti", "2g", 0, 0, 0.1742], ["Ir", "1c", 0.5, 0.5, 0], ["Ir", "2h", 0.5, 0.5, 0.3315], ["Zn", "1b", 0, 0, 0.5]]}}, "values": {"formation_energy_eV_per_atom": -0.785, "energy_above_hull_meV_per_atom": 68, "cohesive_energy_eV_per_atom": 6.15, "band_gap_eV": 0.0, "states_at_fermi_level_per_eV_per_atom": 0.62, "unenhanced_sommerfeld_coefficient_mJ_per_K2_per_mol_of_atoms": 1.45, "density_g_per_cm3": 14.1, "volume_Å3_per_atom": 14.48, "magnetic_order": "none", "formation_energy_with_spin_orbit_eV_per_atom": -0.77, "band_gap_with_spin_orbit_eV": 0.0, "states_at_fermi_level_with_spin_orbit_per_eV_per_atom": 0.62, "dimensions_of_bonding": 3, "is_polar": false, "nearest_neighbours_Å": {"Ti–Ir": 2.61, "Ir–Zn": 2.66}, "neighbours": {"Ti": "8 Ir (4 at 2.61 and 4 at 2.72 Å), 5 Ti (4 at 2.97 and 1 at 3.45 Å) and 1 Zn at 3.18 Å", "Ir1": "8 Ti at 2.72 Å and 4 Ir at 2.97 Å", "Ir2": "4 Ti at 2.61 Å, 4 Zn at 2.66 Å and 4 Ir at 2.97 Å", "Zn": "8 Ir at 2.66 Å and 4 Zn at 2.97 Å"}, "lowest_mixture_of_other_formulas": [{"formula": "TiIr2Zn", "space_group": "Fm-3m", "share_of_atoms": 0.667, "formation_energy_eV_per_atom": -0.801, "structure_is_from": "the Materials Project"}, {"formula": "TiIr", "space_group": "Cmmm", "share_of_atoms": 0.333, "formation_energy_eV_per_atom": -0.957, "structure_is_from": "OQMD"}], "energy_above_that_mixture_meV_per_atom": 68, "lower_form_from_a_second_start": {"space_group": "P4/mmm", "cell": {"a": 3.141, "c": 8.807}, "sites": [["Ti", "2g", 0, 0, 0.176], ["Ir", "1c", 0.5, 0.5, 0], ["Ir", "2h", 0.5, 0.5, 0.3323], ["Zn", "1b", 0, 0, 0.5]]}}, "notes_on_the_results": {"notes": ["Started from a learned potential's guess instead, DFT relaxes the crystal into another form, with space group P4/mmm and 14.48 Å³ per atom, which is 10 meV per atom lower, and which the energy above the hull doesn't count.", "Neighbours in that form: Ti has 8 Ir (4 at 2.61 and 4 at 2.71 Å), 1 Zn at 2.85 Å and 5 Ti (1 at 3.10 and 4 at 3.14 Å). Ir1 has 8 Ti at 2.71 Å and 6 Ir (2 at 2.93 and 4 at 3.14 Å). Ir2 has 4 Ti at 2.61 Å, 4 Zn at 2.67 Å and 2 Ir at 2.93 and 2.95 Å. Zn has 8 Ir at 2.67 Å, 2 Ti at 2.85 Å and 4 Zn at 3.14 Å.", "The other values and the later notes are of the crystal, and not of that form.", "No lower state came from starting with parallel or opposed spins."]}, "run_times": {"relaxation_and_ground_state": ["The learned potential PET-MAD, first guess at the structure, which DFT may not use (6 atoms): 22 s on 4 vCPUs (AMD EPYC).", "Our DFT code, r²SCAN single point, 24 runs: from 7 s (6 atoms, 384 k-points, light settings) to 78 s (12 atoms, 200 k-points, spin-polarised, light settings) on 4 vCPUs (AMD EPYC), summing to 6.6 min.", "Our DFT code, r²SCAN relaxation, 3 runs (6 atoms): from 10 s (243 k-points, 5 steps) to 16 s (432 k-points, 6 steps) on 4 vCPUs (AMD EPYC), summing to 41 s.", "Our DFT code, r²SCAN relaxation, 2 runs (6 atoms, 4 steps): 8 s (968 k-points) and 9 s (1,014 k-points) on 16 vCPUs (AMD EPYC).", "Our DFT code, r²SCAN single point with band energies (6 atoms, 484 k-points, bands at 241 k-points): 17 s on 4 vCPUs (AMD EPYC).", "Our DFT code, r²SCAN single point with density of states (6 atoms, 200 k-points, 1,600-point k-mesh for the density of states): 13 s on 4 vCPUs (AMD EPYC).", "Our DFT code, r²SCAN+SOC single point with density of states (6 atoms, 200 k-points, 1,600-point k-mesh for the density of states): 11 s on 16 vCPUs (AMD EPYC).", "Together these used 40 vCPU-minutes."]}}